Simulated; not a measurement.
{"formula": "Ba2CuF6", "space_group": "C2/m", "property": "magnetic ground state among collinear orders", "method": {"name": "r²SCAN+U (U = 3 eV on Cu)", "program": "dft", "known_error": "It can choose the wrong order, or give one to a crystal that really has none, and on three antiferromagnets of divalent Cu in our tests, r²SCAN with a U made the strongest coupling 1.3 to 1.9 times the measured one. Its competing phases and elements may have used any of our builds. Put on one zero, their energies agreed within 0.13 meV per atom in nine of ten, but about one magnetic run in fifty ended in another state."}, "notes": ["The moments are spins alone, and a site's is that within a sphere whose radius is about 0.4 of its atom's shortest bond.", "A label such as F2 counts that element's sites, in the structure's order.", "In our tests on five chlorides and bromides, the gap in r²SCAN with a U was up to 1.5 eV too narrow. We have tested no fluoride, whose gap may be several eV too narrow.", "With a U, an order of the d orbitals can distort a crystal far more than it really does."], "caution": "Some of these results are doubtful; see the notes after them.", "values": {"magnetic_order": "antiferromagnetic", "kind_of_order_is_decided_in_this_method": true, "net_moment_μB_per_formula_unit": 0.0, "site_moments_μB": {"Cu": [0.8, -0.8], "F2": [0.05, -0.05]}, "list_of_orders": [{"order": "the ground state's order (spins opposed in all of the Cu–Cu pairs at 4.49 Å, all at 5.60 Å and half at 5.91 Å)", "energy_meV_per_magnetic_atom": -0.5}, {"order": "spins opposed in none of the Cu–Cu pairs at 4.49 Å, all at 5.60 Å and half at 5.91 Å", "energy_meV_per_magnetic_atom": -0.5}, {"order": "parallel spins", "energy_meV_per_magnetic_atom": 0}, {"order": "spins opposed in all of the Cu–Cu pairs at 4.49 Å, none at 5.60 Å and none at 5.91 Å", "energy_meV_per_magnetic_atom": 0.0}]}, "structure": {"cell": {"a": 10.419, "b": 5.598, "c": 4.49, "beta": 91.04}, "sites": [["Ba", "4i", 0.3352, 0, 0.2672], ["Cu", "2a", 0, 0, 0], ["F", "4i", 0.1897, 0, 0.7614], ["F", "8j", 0.079, 0.2507, 0.2317]], "relaxed_in": "r²SCAN+U (U = 3 eV on Cu)", "starting_structure": "a calculated one from the Alexandria database"}, "ground_state": {"method": "r²SCAN+U", "program": "dft", "energy_above_hull_meV_per_atom": 18}, "notes_on_the_results": {"notes": ["By their coarse meshes of k-points, the list's energies can be several meV off.", "The lowest orders that were compared lie within 1 meV per magnetic atom of each other, so in this method the crystal would order only below about 10 K, if at all, unless other pairs of spins couple more strongly.", "The crystal's relaxation began in space group P-3m1 with 9 atoms in the primitive cell, and didn't keep that symmetry.", "The crystal lies 18 meV per atom above another structure of this formula, a measured one (COD 7221242) in space group Cmce.", "Spins are opposed in all of the Cu–Cu pairs at 4.49 Å and in all at 5.60 Å. The spins form alternating (−1 1 1) layers, 3.3 Å apart.", "This is the lowest state found from seven collinear starts. The list's distances and energies, per Cu, are from rougher runs with fewer k-points, on the structure relaxed from parallel spins. With the full k-points, and relaxed only where that promised a gain, this state lies 0.5 meV per Cu below parallel spins. Relaxing this order promised next to no gain, so its structure is the one to which the parallel start relaxed. The list leaves out further states, from +0.1 up.", "The electrons with a U may settle in several states, and this is the lowest that a search found in this cell. The orbitals with a U have less symmetry than the starting structure, and the atoms were free to follow. A run that starts from free atoms' orbitals, with high parallel spins, ends instead in a metal. That lies 60 meV per atom above the lowest state that a search of the orbitals finds, with both on a starting guess that a learned potential had relaxed and DFT hadn't."]}}